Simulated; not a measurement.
{"formula": "CuMg2Nb2O8", "space_group": "C2/c", "property": "relaxed structure and formation energy", "method": {"name": "r²SCAN+U (U = 3 eV on Cu)", "program": "dft", "known_error": "On oxides, oxysalts and halides of mono- and divalent Cu in our tests, each left out of the fit of its elements' energies, it missed measured formation enthalpies by 0.02 eV per atom on average. Its competing phases and elements may have used any of our builds. Put on one zero, their energies agreed within 0.13 meV per atom in nine of ten, but about one magnetic run in fifty ended in another state."}, "notes": ["A learned potential took the relaxation's first steps, and DFT finished it. No distortion of lower symmetry was looked for, except any that an order of spins or orbitals brings, so the crystal may be unstable against one.", "The hull is built from a list of measured and predicted phases of these elements, in the same method. Most of those were relaxed by a learned potential and then loosely by DFT, which in a few left the potential's cell as it was.", "The energies of the metals with a U, and of O₂, F₂ and Cl₂, each have a shift that is fitted to measured formation enthalpies.", "A label such as O1 counts that element's sites, in the structure's order.", "Our list of phases has no other structure of this formula, so none was compared.", "The relaxed crystal is itself among the listed phases, one from the Materials Project.", "In our tests on ten oxides and oxychlorides of divalent Cu, the gap in r²SCAN with a U missed measured ones by 0.4 eV on average, and was from 1.0 too narrow to 0.4 too wide.", "r²SCAN+U can choose the wrong magnetic order, or give one to a crystal that really has none."], "caution": "Some of these results are doubtful; see the notes after them.", "values": {"formation_energy_eV_per_atom": -2.688, "energy_above_hull_meV_per_atom": 53, "band_gap_eV": 1.99, "gap_is_direct": false, "least_direct_gap_eV": 2.03, "density_g_per_cm3": 4.91, "volume_Å3_per_atom": 11.08, "magnetic_order": "ferromagnetic", "kind_of_order_is_decided_in_this_method": false, "net_moment_μB_per_formula_unit": 1.0, "dimensions_of_bonding": 3, "is_polar": false, "nearest_neighbours_Å": {"Nb–O": 1.83, "Cu–O": 1.92, "Mg–O": 1.98}, "neighbours": {"Cu": "6 O (2 at 1.92, 2 at 2.18 and 2 at 2.24 Å, the nearest two 173° apart) [CuO₆ octahedron, uneven bonds, angles 81 to 98°]", "Mg": "6 O at 1.98 to 2.38 Å [MgO₆ octahedron, uneven bonds, angles 76 to 109°]", "Nb": "6 O (5 at 1.83 to 2.04 and 1 at 2.38 Å) [NbO₆ octahedron, uneven bonds, angles 74 to 106°]", "O1": "1 Nb at 1.83 Å and 2 Cu at 1.92 and 2.24 Å", "O2": "2 Nb at 1.93 and 2.04 Å and 1 Cu at 2.18 Å", "O3": "3 Mg (1 at 2.02, 1 at 2.19 and 1 at 2.38 Å) and 2 Nb at 2.04 and 2.38 Å", "O4": "1 Nb at 1.94 Å and 3 Mg (1 at 1.98, 1 at 2.00 and 1 at 2.10 Å)"}, "shortest_distances_of_other_pairs_Å": {"Mg–Nb": 2.94, "Mg–Mg": 2.95, "Cu–Cu": 3.13, "Nb–Nb": 3.24, "Cu–Nb": 3.44}, "lowest_mixture_of_other_formulas": [{"formula": "MgNb2O6", "space_group": "Pbcn", "share_of_atoms": 0.462, "formation_energy_eV_per_atom": -3.091, "structure_is_from": "the Materials Project"}, {"formula": "Mg4Nb2O9", "space_group": "P-3c1", "share_of_atoms": 0.385, "formation_energy_eV_per_atom": -3.09, "structure_is_from": "the Materials Project"}, {"formula": "CuO", "space_group": "C2/c", "share_of_atoms": 0.154, "formation_energy_eV_per_atom": -0.813, "structure_is_from": "the Materials Project"}], "energy_above_that_mixture_meV_per_atom": 53}, "structure": {"cell": {"a": 18.893, "b": 5.988, "c": 5.094, "beta": 90.99}, "sites": [["Cu", "4e", 0, 0.1514, 0.25], ["Mg", "8f", 0.2292, 0.1402, 0.2466], ["Nb", "8f", 0.1153, 0.3324, 0.7345], ["O", "8f", 0.0574, 0.1325, 0.5632], ["O", "8f", 0.0716, 0.3895, 0.0683], ["O", "8f", 0.1878, 0.3971, 0.4517], ["O", "8f", 0.1902, 0.145, 0.8793]], "relaxed_in": "r²SCAN+U (U = 3 eV on Cu)", "before_relaxation": {"source": "a calculated one from the Alexandria database", "space_group": "C2/c", "cell": {"a": 19.141, "b": 6.076, "c": 5.16, "beta": 91.23}, "sites": [["Cu", "4e", 0, 0.1547, 0.25], ["Mg", "8f", 0.229, 0.141, 0.2468], ["Nb", "8f", 0.1155, 0.3326, 0.7342], ["O", "8f", 0.0568, 0.134, 0.5602], ["O", "8f", 0.072, 0.3875, 0.0691], ["O", "8f", 0.1881, 0.3968, 0.4521], ["O", "8f", 0.1905, 0.1442, 0.8788]]}}, "notes_on_the_results": {"notes": ["Through its 6 O, Cu shares edges with 2 Cu, and corners with 8 Nb. Through its 6 O, Mg shares a face with 1 Nb, edges with 6 Mg, and corners with 6 Nb. Through its 6 O, Nb shares a face with 1 Mg, edges with 2 Nb, and corners with 4 Cu and 6 Mg.", "The formation energy is relative to Cu's fitted energy, hcp Mg, bcc Nb and O₂'s fitted energy.", "The magnetic order is undecided, since the lowest states are too close to rank with confidence.", "Occupations of the d shells' natural orbitals, out of 1 for each spin, with U = 3 eV on Cu: Cu, majority 1.00 × 2, 0.99 × 2, 0.98 and minority 1.00 × 2, 0.99 × 2, 0.27.", "The electrons with a U may settle in several states, and this is the lowest that a search found in this cell.", "The band gap is indirect, from a point near k = (0, 0.22, 0) to Γ. At their nearest, the two edges' k-points lie 0.23 Å⁻¹ apart. Both edges of the gap belong to the minority spin. The least direct gap within one spin lies at a point near k = (0, 0.11, 0). Here k is in the reciprocal axes of the conventional cell."]}, "run_times": {"relaxation_and_ground_state": ["The learned potential PET-MAD, first guess at the structure, which DFT may not use (26 atoms): 15 s on 4 vCPUs (AMD EPYC).", "r²SCAN+U single point, 17 runs (spin-polarised): from 6 s (26 atoms, 60 k-points, light settings) to 38 s (104 atoms, 12 k-points, light settings) on 16 vCPUs (AMD EPYC), summing to 5.3 min.", "r²SCAN+U single point, 3 runs (26 atoms, light settings): from 11 s (36 k-points) to 17 s (25 k-points, spin-polarised) on 4 vCPUs (AMD EPYC), summing to 45 s.", "r²SCAN+U search for the lowest filling of the orbitals, 2 runs (26 atoms, spin-polarised, light settings): 13 s (9 k-points) and 49 s (15 k-points) on 4 vCPUs (AMD EPYC).", "r²SCAN+U relaxation (26 atoms, 36 k-points, spin-polarised, 7 steps): 18 s on 16 vCPUs (AMD EPYC).", "r²SCAN+U single point with band energies, 2 runs (26 atoms, 128 k-points, spin-polarised): 25 s (bands at 15 k-points) and 32 s (bands at 63 k-points) on 16 vCPUs (AMD EPYC).", "Together these used 1.9 vCPU-hours."]}}